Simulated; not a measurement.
{"property": "core-level binding energies and their shifts (XPS)", "surface": "bare Al(111)", "species": "Mo(CO)6 (hexacarbonylmolybdenum), after a reaction on the surface. It is split into C6MoO5 (bonded to the surface's Al) and O (bonded to the surface's Al). Within the adsorbate 1 C–O bond opened.", "structure_from": "r²SCAN+rVV10 in our DFT code relaxed it, after a search with a learned potential. That search was for the whole adsorbate and met this product on the way, so other products may lie lower, and the barrier to it wasn't calculated. In that functional it lies at -2.93 eV from the clean slab and the free adsorbate.", "series": ["Core levels of the products of the adsorption of compounds of Mo on bare Al(111), changing the ligands", "Core levels of the products of the adsorption of Mo(CO)6 on the close-packed faces of bare metals, changing the metal"], "slab": "The slab was cut from the bulk crystal, with 4 atomic layers. The lowest 2 are held at the bulk's places. Here its cell has 64 Al, Mo, 6 C and 6 O in all, on 1.10 nm², which makes 0.91 of the added species per nm².", "definition": "A binding energy is the energy that takes one electron out of that atom's core shell, with the other electrons relaxed and the nuclei held, as in the main line of an X-ray photoelectron spectrum (XPS). It counts from the Fermi level. For a shift from a gas, the clean face's work function is added. A shift is this line less the other, so that a positive one is a higher binding energy. Its initial-state part is the change in the depth of the shell's Kohn–Sham level without a hole, and its final-state part is the rest, which is negative where the hole is better screened. Satellites, multiplets and vibrations are left out.", "method": "Plane-wave PAW DFT in VASP 6.6.1, in r²SCAN, RPBE and PBEsol, all on that one structure, with a cutoff of 450 eV, real-space projectors, Gaussian smearing of 0.15 eV, a Γ-centred 3×3 mesh, and the Coulomb kernel cut off across the vacuum. The PAW files are Al_GW, Mo_sv, C and O. Each energy is the difference of two self-consistent total energies, with and without the hole (ΔSCF). The hole is spherical and has no spin, and the rest of the core is frozen. The runs have no spin. The electron goes to the Fermi level. Our own classical correction, for a charge and its mirror image with the calculated dipole, takes out the repulsion of the hole's periodic images. Charges are Bader's, from critic2, and count the hole's own. They're only a rough guide to a shift, since a hole makes its atom's basin swell, and the border between two atoms of one element moves easily. So a species' gain of Bader electrons overstates what the hole draws from the slab, most of all where its atom is bonded to the surface. A bond here is a distance within about 0.4 Å of the sum of two covalent radii.", "scale": "The calculation gives only differences, so each functional is made to match one measured line of each element, which no shift depends on: Mo 3d5/2 at 227.9 eV from the Fermi level in molybdenum (as given by the X-Ray Data Booklet); O 1s at 539.9 eV in H2O gas (as given by Ozaki et al., 2016); C 1s at 290.84 eV in CH4 gas (as given by Wang and Chong, 2025); Al 2p3/2 at 72.7 eV from the Fermi level in aluminium (as given by Preobrajenski et al., 2021).", "known_errors": "Our lab check was on faces of metals, clean and with atoms or small molecules. r²SCAN missed 19 measured shifts of the substrate's own top atoms by 0.07 eV on average, or 20% of their mean size (RPBE by 0.06 eV and PBEsol by 0.06 eV), and by 0.1 at most, and had the right sign in 15 of the 15 of 0.2 eV or more. It missed 34 binding energies by 0.20 eV on average, or 0.05% (RPBE by 0.26 eV and PBEsol by 0.27 eV), and by 0.7 at most. In a change of those from one species or surface to another it missed by 0.29 eV, or 23% of the changes' mean size. That met our own marks. It had no case like this one, with such a species on this sort of substrate, so these values' errors may be larger. A transition metal's own line in a compound is less sure: r²SCAN missed 6 measured shifts of Ti, Cr, Fe and Co between gases by 0.45 eV on average, or 18% (HSE06 by 0.30 eV). The scale of Mo is set in a metallic crystal, and carries over to other materials less well. On such scales r²SCAN's binding energies of gases were off from measurements by -0.1 to +0.1 eV for Sn, -1.2 to -0.3 eV for Ti, -1.1 to -0.3 eV for Cr, +0.3 to +0.4 eV for Fe and +0.2 to +0.9 eV for Co (at most 0.3%), and no other element was tested. A distance between such a line and another element's has that error too, and shifts between like compounds should be surer. On the molecules by which we chose the PAW files, r²SCAN's shifts differed on average from those of all-electron PySCF, whose whole core relaxes, by 0.17 eV for Mo (3%; 4 molecules; 0.04 eV in the final-state part alone), 0.03 eV for O (2%; 8 molecules; 0.05 eV in the final-state part alone), 0.05 eV for C (1%; 10 molecules; 0.03 eV in the final-state part alone) and 0.15 eV for Al (6%; 6 molecules; 0.09 eV in the final-state part alone). In tests on Al, Cu or Ru, a line moved by 0.02 eV on average and 0.07 at most with the holes twice as far apart, at the same coverage (6 holes, in PBEsol); by 0.01 eV on average and 0.02 at most with a finer k-mesh (6 holes, in PBEsol); by 0.04 eV on average and 0.14 at most with a cutoff of 600 eV and exact projectors (6 holes, in r²SCAN). At the top of a tall species the holes' distance moved one by 0.11 eV. No thicker slab of a metal was tested. No shift of a surface species from a free molecule was checked against measurements, and such a one also has the error of the face's vacuum level. The lines are for this coverage, and include the field of the species in the other cells. In three PBEsol tests outside metals, a quarter of the coverage moved a line by 0.14 to 0.37 eV, or 14 to 27% of the species' change to the vacuum level. A line also depends on its structure: bonds 0.02 Å shorter moved one molecule's Hf 4f by 0.22 eV.", "substrate": {"about": "Its own lines are of a hole in a supercell of 64 atoms of the bulk crystal, at the slab's calculated lattice. The scales' crystals have lattices of their own, so even a pure metal's line can differ a little from the one that sets its scale.", "binding_energy_eV": {"Al 2p3/2": {"r²SCAN": 72.65, "RPBE": 72.64, "PBEsol": 72.64}}, "clean_face's_work_function_eV": {"r²SCAN": 4.07, "RPBE": 3.97, "PBEsol": 4.1}, "work_function_with_the_species_in_r²SCAN_eV": 5.04}, "lines": [{"line": "Mo 3d5/2", "atom": "Mo1", "which_is": "Mo in C6MoO5, bonded to 6 C", "atoms_like_it_with_itself": 1, "bond_lengths_ang": {"C": [2.0, 2.03, 2.04, 2.05, 2.07, 2.34]}, "height_over_the_clean_face's_outermost_heavy_atom_ang": 3.2, "binding_energy_eV": {"r²SCAN": 227.98, "RPBE": 227.99, "PBEsol": 227.95}, "shifts": [{"from": "free Mo(CO)6's Mo bonded to 6 C", "eV": {"r²SCAN": -2.8, "RPBE": -2.76, "PBEsol": -2.75}, "initial-state_part_in_r²SCAN_eV": -0.84, "final-state_part_in_r²SCAN_eV": -1.96}], "in_r²SCAN": {"bader_charge_without_and_with_the_hole_e": [1.36, 1.06], "species'_gain_of_bader_electrons_with_the_hole": 0.59, "correction_for_the_hole's_images_already_included_eV": -0.07}}, {"line": "O 1s", "atom": "O2", "which_is": "O, bonded to 3 Al of the surface", "atoms_like_it_with_itself": 1, "bond_lengths_ang": {"surface Al": [1.81, 1.82, 1.83]}, "height_over_the_clean_face's_outermost_heavy_atom_ang": 0.8, "binding_energy_eV": {"r²SCAN": 530.88, "RPBE": 530.81, "PBEsol": 531.02}, "shifts": [{"from": "free Mo(CO)6's O bonded to C", "eV": {"r²SCAN": -4.84, "RPBE": -4.8, "PBEsol": -4.68}, "initial-state_part_in_r²SCAN_eV": -2.47, "final-state_part_in_r²SCAN_eV": -2.37}], "in_r²SCAN": {"bader_charge_without_and_with_the_hole_e": [-1.75, -1.06], "species'_gain_of_bader_electrons_with_the_hole": 0.37, "correction_for_the_hole's_images_already_included_eV": 0.0}}, {"line": "C 1s", "atom": "C3", "which_is": "C in C6MoO5, bonded to Mo, and to 3 Al of the surface", "atoms_like_it_with_itself": 1, "bond_lengths_ang": {"Mo": [2.34], "surface Al": [1.92, 1.92, 1.94]}, "height_over_the_clean_face's_outermost_heavy_atom_ang": 1.1, "binding_energy_eV": {"r²SCAN": 281.37, "RPBE": 281.57, "PBEsol": 281.84}, "shifts": [{"from": "free Mo(CO)6's C bonded to O and Mo", "eV": {"r²SCAN": -7.96, "RPBE": -7.52, "PBEsol": -7.46}, "initial-state_part_in_r²SCAN_eV": -4.27, "final-state_part_in_r²SCAN_eV": -3.69}], "in_r²SCAN": {"bader_charge_without_and_with_the_hole_e": [-2.46, -2.27], "species'_gain_of_bader_electrons_with_the_hole": 0.77, "correction_for_the_hole's_images_already_included_eV": 0.0}}, {"line": "O 1s", "atom": "O4", "which_is": "O in C6MoO5, bonded to C", "atoms_like_it_with_itself": 5, "bond_lengths_ang": {"C": [1.15]}, "height_over_the_clean_face's_outermost_heavy_atom_ang": 3.4, "binding_energy_eV": {"r²SCAN": 532.79, "RPBE": 532.7, "PBEsol": 532.8}, "shifts": [{"from": "free Mo(CO)6's O bonded to C", "eV": {"r²SCAN": -2.93, "RPBE": -2.9, "PBEsol": -2.9}, "initial-state_part_in_r²SCAN_eV": -0.99, "final-state_part_in_r²SCAN_eV": -1.94}], "in_r²SCAN": {"bader_charge_without_and_with_the_hole_e": [-1.17, -0.73], "species'_gain_of_bader_electrons_with_the_hole": 0.66, "range_of_the_like_atoms'_initial-state_shifts_from_this_one_eV": [-0.43, 0.27], "correction_for_the_hole's_images_already_included_eV": -0.04}}, {"line": "C 1s", "atom": "C5", "which_is": "C in C6MoO5, bonded to O and Mo", "atoms_like_it_with_itself": 5, "bond_lengths_ang": {"O": [1.15], "Mo": [2.04]}, "height_over_the_clean_face's_outermost_heavy_atom_ang": 3.3, "binding_energy_eV": {"r²SCAN": 286.13, "RPBE": 285.94, "PBEsol": 286.16}, "shifts": [{"from": "free Mo(CO)6's C bonded to O and Mo", "eV": {"r²SCAN": -3.2, "RPBE": -3.15, "PBEsol": -3.14}, "initial-state_part_in_r²SCAN_eV": -0.98, "final-state_part_in_r²SCAN_eV": -2.22}], "in_r²SCAN": {"bader_charge_without_and_with_the_hole_e": [0.86, 0.22], "species'_gain_of_bader_electrons_with_the_hole": 0.79, "range_of_the_like_atoms'_initial-state_shifts_from_this_one_eV": [-0.24, 0.24], "correction_for_the_hole's_images_already_included_eV": -0.02}}, {"line": "Al 2p3/2", "atom": "Al6", "which_is": "surface Al bonded to 5 Al, and to O and C of the species", "atoms_like_it_with_itself": 1, "bond_lengths_ang": {"Al": [2.78, 2.83, 2.91, 2.96, 2.98], "species O": [1.83], "species C": [1.92]}, "height_over_the_clean_face's_outermost_heavy_atom_ang": 0.4, "binding_energy_eV": {"r²SCAN": 72.87, "RPBE": 72.89, "PBEsol": 72.88}, "shifts": [{"from": "the substrate's own line", "eV": {"r²SCAN": 0.22, "RPBE": 0.25, "PBEsol": 0.24}, "initial-state_part_in_r²SCAN_eV": -0.14, "final-state_part_in_r²SCAN_eV": 0.36}], "in_r²SCAN": {"bader_charge_without_and_with_the_hole_e": [1.55, 0.73], "correction_for_the_hole's_images_already_included_eV": 0.0}}, {"line": "Al 2p3/2", "atom": "Al7", "which_is": "surface Al bonded to 5 Al, and to C of the species", "atoms_like_it_with_itself": 1, "bond_lengths_ang": {"Al": [2.76, 2.77, 2.83, 2.96, 2.99], "species C": [1.94]}, "height_over_the_clean_face's_outermost_heavy_atom_ang": 0.4, "binding_energy_eV": {"r²SCAN": 72.55, "RPBE": 72.61, "PBEsol": 72.62}, "shifts": [{"from": "the substrate's own line", "eV": {"r²SCAN": -0.1, "RPBE": -0.04, "PBEsol": -0.02}, "initial-state_part_in_r²SCAN_eV": -0.22, "final-state_part_in_r²SCAN_eV": 0.12}], "in_r²SCAN": {"bader_charge_without_and_with_the_hole_e": [0.95, -0.17], "correction_for_the_hole's_images_already_included_eV": 0.0}}, {"line": "Al 2p3/2", "atom": "Al8", "which_is": "surface Al bonded to 9 Al, and to O of the species", "atoms_like_it_with_itself": 2, "bond_lengths_ang": {"Al": "2.72 to 2.91", "species O": [1.81]}, "height_over_the_clean_face's_outermost_heavy_atom_ang": 0.0, "binding_energy_eV": {"r²SCAN": 73.08, "RPBE": 73.08, "PBEsol": 73.07}, "shifts": [{"from": "the substrate's own line", "eV": {"r²SCAN": 0.43, "RPBE": 0.43, "PBEsol": 0.43}, "initial-state_part_in_r²SCAN_eV": 0.31, "final-state_part_in_r²SCAN_eV": 0.12}], "in_r²SCAN": {"bader_charge_without_and_with_the_hole_e": [0.71, -0.52], "correction_for_the_hole's_images_already_included_eV": 0.0}}, {"line": "Al 2p3/2", "atom": "Al9", "which_is": "surface Al bonded to 9 Al, and to C of the species", "atoms_like_it_with_itself": 1, "bond_lengths_ang": {"Al": "2.72 to 2.99", "species C": [1.92]}, "height_over_the_clean_face's_outermost_heavy_atom_ang": 0.1, "binding_energy_eV": {"r²SCAN": 72.41, "RPBE": 72.45, "PBEsol": 72.47}, "shifts": [{"from": "the substrate's own line", "eV": {"r²SCAN": -0.24, "RPBE": -0.19, "PBEsol": -0.18}, "initial-state_part_in_r²SCAN_eV": -0.39, "final-state_part_in_r²SCAN_eV": 0.15}], "in_r²SCAN": {"bader_charge_without_and_with_the_hole_e": [0.94, -0.36], "correction_for_the_hole's_images_already_included_eV": 0.0}}], "agreement_of_the_functionals": {"shifts_whose_sign_they_agree_on": 8, "shifts_whose_sign_they_disagree_on": 0, "other_shifts_within_0.1_eV_of_zero_in_one_or_more": 1, "their_mean_span": "0.11 eV, or 4% of the shifts' mean size"}, "clean_face's_top_atoms'_binding_energies_in_r²SCAN_eV": ["Al bonded to 9 Al, 0.0 Å deep: 72.58", "Al bonded to 12 Al, 2.3 Å deep: 72.63"], "structure": {"about": "In Å, with z along the outward normal. The atoms with lines are numbered, and the rest of the species and the slab's nearest atoms follow.", "cell_ang": [[11.281, 0.0, 0.0], [-5.641, 9.77, 0.0], [0.0, 0.0, 24.0]], "atoms": ["Mo1 0.00 0.00 0.00", "O2 -2.40 2.34 -2.43", "C3 -0.96 -0.33 -2.11", "O4 -0.74 3.10 0.20", "C5 -0.50 1.98 0.08", "Al6 -2.47 0.57 -2.89", "Al7 0.57 0.59 -2.87", "Al8 -3.85 3.11 -3.21", "Al9 -0.96 -1.97 -3.11", "C 0.58 -1.97 0.09", "O 0.93 -3.05 0.25", "C 1.95 0.51 -0.17", "O 3.07 0.79 -0.10", "C 0.34 0.12 1.96", "O 0.52 0.18 3.10", "C -1.95 -0.56 0.42", "O -3.02 -0.88 0.64", "Al -0.93 3.11 -3.20", "Al -5.17 5.49 -3.23", "Al -2.39 -4.32 -3.19", "Al 3.31 0.60 -3.27", "Al 1.84 3.03 -3.20", "Al -6.62 3.05 -3.21", "Al -5.22 0.58 -3.27", "Al -5.20 3.87 -5.55", "Al -0.96 -3.44 -5.52", "Al 1.93 -1.86 -3.29", "Al -3.83 -1.88 -3.26", "Al -2.36 5.55 -3.32", "Al -2.38 3.86 -5.55", "Al -3.77 1.43 -5.52", "Al -2.36 -0.99 -5.48", "Al 0.46 -1.01 -5.52", "Al 1.85 1.40 -5.53", "Al -0.94 1.40 -5.48"]}, "run_times": ["the ground state of a slab in VASP, in PBEsol and then RPBE and then r²SCAN (77 atoms): 723 s on 16 vCPUs (Intel Xeon).", "a core hole of a slab in VASP, in PBEsol and then RPBE and then r²SCAN, 9 runs (77 atoms): 482 to 1,438 s each on 16 vCPUs (AMD EPYC, Intel Xeon)."]}